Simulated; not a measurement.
{"formula": "C13H10Cl2N2O", "space_group": "C2/c", "property": "electric field gradients and quadrupole couplings", "method": {"name": "r²SCAN+rVV10", "program": "dft", "known_error": "In our tests on 74 crystals, 83 quadrupole couplings of various elements lay typically 10% from the measured ones, and within 25% four times in five, though small ones can be far off."}, "notes": ["The gradients are for atoms at rest. Vzz is the tensor's principal value of largest size. A coupling is the size of eQVzz/h, for the isotope's tabulated quadrupole moment Q (Stone, IAEA, INDC(NDS)-0833, 2021). A site's number counts its element's sites in the structure's order.", "Our tests had no ²H, and no ¹⁴N in a molecule. Where water or a CH₃, NH₃ or NH₄ group turns, a measured coupling is an average, and can be far smaller.", "The remaining notes are on the crystal's structure and ground state.", "In a crystal of molecules, the gap in r²SCAN+rVV10 was typically 35 to 45% narrower than by G₀W₀ in our tests."], "caution": "Some of these results are doubtful; see the notes after them.", "values": {"sites": {"C1": {"Vzz_1e21_V_per_m2": 2.4, "asymmetry": 0.32}, "C2": {"Vzz_1e21_V_per_m2": 2.48, "asymmetry": 0.11}, "C3": {"Vzz_1e21_V_per_m2": -2.85, "asymmetry": 0.09}, "C4": {"Vzz_1e21_V_per_m2": 2.52, "asymmetry": 0.2}, "C5": {"Vzz_1e21_V_per_m2": 2.56, "asymmetry": 0.12}, "C6": {"Vzz_1e21_V_per_m2": -3.4, "asymmetry": 0.8}, "C7": {"Vzz_1e21_V_per_m2": 2.7, "asymmetry": 0.2}, "H1": {"Vzz_1e21_V_per_m2": 3.17, "asymmetry": 0.22, "isotope": "2H", "quadrupole_coupling_size_MHz": 0.219, "highest_NQR_line_MHz": 0.176}, "H2": {"Vzz_1e21_V_per_m2": 2.95, "asymmetry": 0.06, "isotope": "2H", "quadrupole_coupling_size_MHz": 0.204, "highest_NQR_line_MHz": 0.156}, "H3": {"Vzz_1e21_V_per_m2": 2.86, "asymmetry": 0.06, "isotope": "2H", "quadrupole_coupling_size_MHz": 0.197, "highest_NQR_line_MHz": 0.151}, "H4": {"Vzz_1e21_V_per_m2": 2.88, "asymmetry": 0.07, "isotope": "2H", "quadrupole_coupling_size_MHz": 0.199, "highest_NQR_line_MHz": 0.153}, "H5": {"Vzz_1e21_V_per_m2": 2.86, "asymmetry": 0.07, "isotope": "2H", "quadrupole_coupling_size_MHz": 0.198, "highest_NQR_line_MHz": 0.152}, "O": {"Vzz_1e21_V_per_m2": -12.6, "asymmetry": 0.83, "isotope": "17O", "quadrupole_coupling_size_MHz": 7.79, "highest_NQR_line_MHz": 2.12}, "N": {"Vzz_1e21_V_per_m2": -8.93, "asymmetry": 0.3, "isotope": "14N", "quadrupole_coupling_size_MHz": 4.41, "highest_NQR_line_MHz": 3.64}, "Cl": {"Vzz_1e21_V_per_m2": 34.7, "asymmetry": 0.13, "Vzz_axis": "towards a neighbouring C", "isotope": "35Cl", "quadrupole_coupling_size_MHz": 68.6, "highest_NQR_line_MHz": 34.4}}}, "structure": {"cell": {"a": 27.009, "b": 4.58, "c": 9.563, "beta": 95.25}, "sites": [["C", "4e", 0, 0.137, 0.25], ["C", "8f", 0.069, 0.3207, 0.5035], ["C", "8f", 0.0765, 0.1024, 0.406], ["C", "8f", 0.1091, 0.4424, 0.584], ["C", "8f", 0.1246, 0.0014, 0.393], ["C", "8f", 0.1567, 0.3403, 0.5687], ["C", "8f", 0.1648, 0.1187, 0.4747], ["H", "8f", 0.0368, 0.2424, 0.8042], ["H", "8f", 0.0318, 0.3923, 0.5189], ["H", "8f", 0.1033, 0.3869, 0.1594], ["H", "8f", 0.1306, 0.17, 0.8185], ["H", "8f", 0.2021, 0.0401, 0.4641], ["O", "4e", 0, 0.4078, 0.25], ["N", "8f", 0.0362, 0.0238, 0.8234], ["Cl", "8f", 0.2067, 0.4905, 0.6715]], "relaxed_in": "r²SCAN+rVV10", "starting_structure": "a measured one from the Crystallography Open Database"}, "ground_state": {"method": "r²SCAN+rVV10", "program": "dft", "energy_above_hull_meV_per_atom": 278, "magnetic_order": "none"}, "notes_on_the_results": {"notes": ["Among the atoms of Cl, Vzz lies along 2 different directions.", "By Löwdin's projections, Cl's p orbital along the axis of Vzz holds 1.28 electrons, and the two across it 1.94 each on average. These counts move charge from anions to cations, so they compare only between sites with like neighbours, and to about 0.03 electron. In our tests such counts followed large changes of a gradient, but not always those of about 10%.", "Where the asymmetry is near 1, Vzz's sign and axis say little."]}, "run_times": {"this_property": ["r²SCAN+rVV10 single point with electric field gradients (56 atoms, 80 k-points): 16 s on 16 vCPUs (AMD EPYC).", "r²SCAN+rVV10 single point (56 atoms, 80 k-points): 38 s on 16 vCPUs (Intel Xeon).", "Together these used 14 vCPU-minutes."]}}